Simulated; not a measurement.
{"formula": "AgPt2F11", "space_group": "I4/mcm", "property": "lattice thermal conductivity", "of": {"temperature_K": 600}, "method": {"name": "the phonons' Boltzmann equation by relaxation times, with three-phonon and isotope scattering but none by electrons or spins, and wave-like tunnelling between branches, on forces from r²SCAN", "program": "The DFT code and phono3py 4.13, with our own scripts for the force constants", "known_error": "In our tests near 300 K, some in PBEsol, crystals that were too anharmonic for this method or had imaginary modes came out at 0.3 to 4 times the measured value."}, "notes": ["The crystal is taken as perfectly ordered, and any mixing of its elements on one kind of site, as in a solid solution, would usually lower the conductivity, and greatly if their masses differ widely.", "An element's sites are numbered in the order in which the structure lists them.", "The supercells' electrons are smeared by 0.2 eV, which weakens any anomaly that comes from the Fermi surface.", "Wavevectors q are in the reciprocal axes of the conventional cell.", "The values leave out spin–orbit coupling.", "The remaining notes are on the crystal's structure and ground state.", "Without a U, r²SCAN can turn an insulating oxide or halide with moments into a metal.", "The magnetic orders were compared without spin–orbit coupling, which is strong on Pt, and can change which is lowest.", "r²SCAN can give a metal moments that are too large, or that the real one lacks, and can choose the wrong order."], "caution": "Some of these results are doubtful; see the notes after them.", "values": {"conductivity_W_per_m_K": null}, "structure": {"cell": {"a": 8.946, "c": 10.196}, "sites": [["Ag", "4a", 0, 0, 0.25], ["Pt", "8h", 0.1603, 0.6603, 0], ["F", "4d", 0, 0.5, 0], ["F", "8h", 0.3069, 0.8069, 0], ["F", "32m", 0.0566, 0.232, 0.3678]], "relaxed_in": "r²SCAN", "starting_structure": "a calculated one from the Alexandria database"}, "ground_state": {"method": "r²SCAN", "program": "dft", "energy_above_hull_meV_per_atom": 59, "magnetic_order": "ferromagnetic"}, "notes_on_the_results": {"notes": ["The conductivity isn't settled, since the fitted force constants give imaginary phonons, among them one of 51i cm⁻¹ at Γ, with 99% of its kinetic energy on F (43% on F1 and 34% on F3). That may be the fit's error or a real instability.", "With the imaginary modes simply left out, phono3py gives 0.58 W/(m K) at 600 K, as a mean over directions, with principal values from 0.57 to 0.62. That is by relaxation times and tunnelling, and without four-phonon scattering. It may be far off, and counts as no value. In our test in DFT, five real crystals with modes of up to 110i cm⁻¹ came out at 0.3 to 1.9 times their measured conductivities.", "The forces are those of the ferromagnetic state that was calculated, at 0 K. Heat that the spins carry is left out, and so is their scattering of phonons. That scattering would lower the lattice's part, above all where the spins are disordered. In r²SCAN the crystal has no gap, or one of under 0.1 eV. Heat that electrons carry, which is most of a good metal's, is left out, and so is their scattering of phonons. In our test, InAs, InSb and black phosphorus, whose calculated gaps are under 0.1 eV, came within 13% of their measured conductivities. Cu, TiC and θ-TaN came within 15% of the lattice's part in published calculations that have that scattering, but W was 4 times as high. Al was about 2 to 3.5 times as high as published even without it. TiN, HfN, TaC and NbC, which were checked for their high values, were 4 to 9 times as high as published lattice parts.", "Its harmonic spectrum, by frozen waves, leaves it unsettled whether any mode is imaginary. The lowest came out at 56i cm⁻¹ at the zone-boundary point q = (0, 0, 1).", "The remaining notes are on the crystal's structure and ground state.", "The crystal's relaxation began in space group Ibam with 28 atoms in the primitive cell, and ended within 0.03 Å of the higher symmetry of space group I4/mcm.", "The ground state's Fermi level lies about 0.2 eV below a gap of about 1.7 eV, with 4 holes between them for every 28 atoms.", "Spin–orbit coupling takes the ground state's largest spin moment from 0.32 to 0.20 μB."]}, "run_times": {"this_property": ["Drawing of randomly displaced supercells: 2 s on 4 vCPUs (Intel Xeon).", "r²SCAN single point, 54 runs (spin-polarised): from 53 s (84 atoms, 12 k-points) to 9.4 min (140 atoms, 36 k-points) on 16 vCPUs, summing to 2.7 h.", "phono3py, harmonic phonons, after a fit of force constants to given forces (28 atoms, 250 q-points): 67 s on 16 vCPUs (Intel Xeon).", "phono3py, phonon Boltzmann transport by relaxation times with three-phonon scattering, after a fit of force constants to given forces (28 atoms, 250 q-points): 2.4 min on 16 vCPUs (Intel Xeon).", "Together these used 44 vCPU-hours."]}}